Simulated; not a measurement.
{"formula": "CuSn", "space_group": "P6_3/mmc", "property": "orbital make-up of the electronic states", "method": {"name": "r²SCAN, with Löwdin's projections of the states", "program": "our DFT code", "known_error": "In our tests on 61 crystals, our DFT code and VASP agreed within 0.05 eV on a centre and 1 point on a share nine times in ten, but another choice of orbitals often changes a share by 10 to 60% of itself, and typically moves a centre by 0.1 eV, or by 0.3 for an early metal's d and 0.7 for a metal's p."}, "notes": ["Our DFT code projects the states on free atoms' orbitals, made orthogonal by Löwdin's method, and our own script averages over energy, so counts and shares are approximate.", "A shell's centre is the mean energy of the middle 80% of its filled states, over all its element's atoms, and its marks are the means around their 10% and 90% points. Its count includes its share of the bonds, so a formally empty shell has one too.", "Energies are from the Fermi level, and states are counted down to −12 eV, or −17 for Sn 5s and Sn 5p. A shell may have gaps between its marks, so its centre is a mean and needn't be a level. Weight in a distant band can pull a mark far out, and the centre too.", "Densities of states are of both spins, and are converged to about 5%, except beside narrow peaks and in dips. Those at the Fermi level are averaged over about 0.1 eV, so beside a steep edge they take in its tail.", "The rest of the states lies in shells that aren't named, such as most elements' outer s, or in no orbital, as between the atoms. Most metals' empty p shells aren't projected on, so their neighbours' counts and shares take in part of that weight.", "These states are calculated without spin–orbit coupling, which would split Sn 5p.", "The remaining notes are on the crystal's structure and ground state.", "r²SCAN puts grey tin, the reference for Sn, about 0.1 eV per atom too far below white tin, the metal (against the real difference in Mehl et al., arXiv:2010.07168). So a metal's formation energy can be about 0.1 eV too high for each Sn atom, as our fit to measured intermetallics also finds, with a wide scatter. That changes its energy above the hull only where elemental Sn is a competing phase."], "values": {"filled_shells": {"Cu 3d": {"electrons_per_atom": 9.7, "centre_eV": -3.65, "lower_mark_eV": -4.6, "upper_mark_eV": -2.7}, "Sn 5s": {"electrons_per_atom": 1.6, "centre_eV": -7.27, "lower_mark_eV": -10.0, "upper_mark_eV": -2.1}, "Sn 5p": {"electrons_per_atom": 2.8, "centre_eV": -3.32, "lower_mark_eV": -7.4, "upper_mark_eV": -0.7}}, "states_at_the_fermi_level_per_eV_per_atom": 0.31, "mean_states_per_eV_per_atom_in_ranges_from_the_fermi_level": {"−1.5 to 0 eV": 0.39, "−0.3 to 0 eV": 0.31, "0 to 0.3 eV": 0.31, "0 to 1.5 eV": 0.32}, "shares_at_the_fermi_level_percent": {"Sn 5p": 60, "Cu 3d": 15, "Sn 5s": 14, "the rest": 11}, "states_at_the_fermi_level_per_eV_per_atom_of_its_element": {"Cu 3d": 0.091, "Sn 5s": 0.088, "Sn 5p": 0.37}}, "structure": {"cell": {"a": 4.135, "c": 5.021}, "sites": [["Cu", "2a", 0, 0, 0], ["Sn", "2c", "1/3", "2/3", 0.25]], "relaxed_in": "r²SCAN", "starting_structure": "a calculated one from the Materials Project"}, "ground_state": {"method": "r²SCAN", "program": "our DFT code", "energy_above_hull_meV_per_atom": 11, "magnetic_order": "none"}, "notes_on_the_results": {"notes": ["Within 1.5 eV of the Fermi level the density of states, per eV and atom and averaged over about 0.1 eV, is highest (0.58) at −1.40 eV. Within 1.5 eV of the Fermi level it is lowest (0.26) at +1.25 eV."]}, "run_times": {"this_property": ["Our DFT code, r²SCAN single point with density of states (4 atoms, 700 k-points, 4,212-point k-mesh for the density of states): 9 s on 4 vCPUs (AMD EPYC)."]}}